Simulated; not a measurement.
{"formula": "La2Ni3CuAs4", "space_group": "P-4m2", "property": "optical response and colour of a metal", "method": {"name": "r²SCAN", "program": "dft", "known_error": "In our tests on 21 metals, its reflectance near 633 nm missed the measured one by 4 percentage points in the median, but by 19 to 28 in copper, TiN and AuAl₂, and in an earlier test by 38 in VN."}, "notes": ["The spectrum is that of independent particles, without local fields or spin–orbit coupling. The free electrons' damping isn't calculated, but taken as 0.1 eV. The transitions between bands are smeared by 0.1 eV, and their lifetimes, which would smooth peaks and dips, are left out.", "A reflectance is a flat surface's at normal incidence, and the colour is that of its mirror reflection in daylight. They and ε are means over polarisations. The film is free-standing and has that mean ε, and the sunlight is AM1.5G. The sphere is far smaller than the wavelength, and a value for a range is a mean over photon energy.", "r²SCAN misplaces the f levels of La, so the transitions from or to them are unreliable.", "The lowest plasmon is taken as the first energy at which ε₁ rises through zero with an ε₂ under 2, or under 5 if that zero is sharp. The strongest peak of energy loss can lie far higher. Over 8 eV ε₁ often grazes zero, so the plasmon can be many eV wide, and another zero could have counted. Its energy hasn't been tested against measurement."], "structure": {"cell": {"a": 4.272, "c": 9.477}, "sites": [["La", "2g", 0, 0.5, 0.2496], ["Ni", "1a", 0, 0, 0], ["Ni", "2g", 0, 0.5, 0.6119], ["Cu", "1b", 0.5, 0.5, 0], ["As", "1c", 0.5, 0.5, 0.5], ["As", "1d", 0, 0, 0.5], ["As", "2g", 0, 0.5, 0.8673]], "relaxed_in": "r²SCAN", "starting_structure": "a calculated one from the Alexandria database"}, "values": {"unscreened_plasma_energy_of_free_electrons_eV": 3.34, "least_unscreened_plasma_energy_over_polarisations_eV": 2.64, "polarisation_of_plasmon_and_onset": "across c", "lowest_plasmon_eV": 16.01, "interband_onset_eV": null, "reflectance_percent": {"450 nm": 45, "550 nm": 47, "633 nm": 44, "650 nm": 44}, "permittivity_at_633_nm": {"ε1": 5.9, "ε2": 15}, "interband_ε2": {"0.5 eV": 63, "0.75 eV": 41, "1 eV": 26, "1.25 eV": 14, "1.5 eV": 13, "2 eV": 15, "3 eV": 12, "5 eV": 8.2}, "colour_CIELAB": {"L*": 74, "a*": -3, "b*": 1, "C*": 3}, "sunlight_absorbed_by_an_opaque_piece_percent": 49, "daylight_through_a_10_nm_film_percent": 28, "width_of_hyperbolic_range_eV": 0.0, "absorption_of_a_small_sphere_in_water_um2_per_um3": {"400 to 700 nm": 15, "700 to 1350 nm": 7.7}, "mean_interband_ε2_from_800_to_2500_nm": 30}, "ground_state": {"method": "r²SCAN", "program": "dft", "energy_above_hull_meV_per_atom": 3, "magnetic_order": "none"}, "notes_on_the_results": {"notes": ["The free electrons' plasma energy is 3.34 eV (3.6 across c and 2.6 along c). The plasmon is given for light polarised across c, where the crystal conducts best. That polarisation's ε₁ first rises through zero at 1.40 eV, but with an ε₂ of 13 that is too damped to count as a plasmon. The lowest zero that is sharp, or has little loss, is the plasmon at 16.01 eV.", "Up to 8 eV, the mean ε₂ of the transitions between bands has local peaks of 16 at 2.3 eV and 9.8 at 6.1 eV. For light polarised across c, the ε₂ of the transitions between bands is already over 1 at 0.3 eV, the lowest energy that is looked at, so no onset is given. A clear window, in which it stays under 1 just above the plasmon, is looked for only where the plasmon lies under 5 eV.", "At 633 nm, depending on the polarisation, it reflects 46% across c and 42% along c, a contrast of 4 points.", "Between 0.5 and 5 eV, a small sphere of it in water absorbs with its most prominent peak at 1.36 eV, where its cross-section for each volume is 11 μm² per μm³ and ε is −2.0 + 13i for the polarisation that absorbs most. By 5 eV that cross-section has risen further, to 59. The sphere's plasmon needs ε₁ near −3.5 and a small ε₂.", "From 4.39 eV to 5.52 eV, ε₁ is negative for one polarisation and positive for another, and that is the widest of several such stretches. But to count as hyperbolic it has to be larger in size than ε₂ in both, and no such range is 0.05 eV wide. Within that stretch it comes nearest at 4.60 eV, where ε is −1.7 + 11i across c and 1.2 + 8.5i along c."]}, "run_times": {"this_property": ["r²SCAN single point with independent-particle optics (10 atoms, 384 k-points, 192-point k-mesh for the optics, 169 bands, k·p interpolation between the k-points): 2.0 min on 4 vCPUs (AMD EPYC)."]}}